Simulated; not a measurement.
{"formula": "Y3Te2S", "space_group": "P-3m1", "property": "Bader charges", "method": {"name": "r²SCAN+rVV10, with Bader's analysis of the density", "program": "our DFT code", "known_error": "In our tests on over 100 crystals, our DFT code's and VASP's mean charges of an element differed by 0.01 e in the median, and by about 0.3 e at most, in perchlorates, where our DFT code's match a calculation with all the electrons."}, "notes": ["A Bader charge is not an oxidation state: in a salt it's usually smaller, and in an alloy it also counts how the atoms share the space.", "Our own script averages the atoms' charges, and gives any maximum of the density on a bond between two like atoms of a non-metal or metalloid to those atoms.", "Electrons between the atoms, as in an electride, count as an atom's unless the density has a maximum there.", "The values leave out spin–orbit coupling."], "values": {"mean_charges_e": {"Y": 1.64, "Te": -1.54, "S": -1.84}, "mean_basin_volumes_Å3": {"Y": 16.7, "Te": 39.3, "S": 28.0}}, "structure": {"cell": {"a": 4.138, "c": 10.568}, "sites": [["Y", "1a", 0, 0, 0], ["Y", "2d", "1/3", "2/3", 0.3683], ["Te", "2d", "1/3", "2/3", 0.8193], ["S", "1b", 0, 0, 0.5]], "relaxed_in": "r²SCAN+rVV10", "starting_structure": "a calculated one from the Open Quantum Materials Database"}, "ground_state": {"method": "r²SCAN+rVV10", "program": "our DFT code", "energy_above_hull_meV_per_atom": 70, "magnetic_order": "none"}, "run_times": {"this_property": ["Our DFT code, r²SCAN+rVV10 single point with Bader charges (6 atoms, 576 k-points): 28 s on 4 vCPUs (Intel Xeon)."]}}